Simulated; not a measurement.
{"formula": "CsNd(SeO3)2", "space_group": "C2/c", "property": "refractive index and optical absorption", "method": {"name": "r²SCAN by independent particles, moved to HSE06's gap, without excitons, local fields, phonons or spin–orbit coupling", "program": "our DFT code", "known_error": "We have no test with 4f electrons held in the core, and in our tests on 54 other crystals with direct gaps over 1.2 eV, it missed the refractive index measured below the gap by 3% on average."}, "notes": ["Local fields, which are strong in a molecule or a molecular ion, would lower the index most along its bonds, and can halve the birefringence. The 4f electrons of Nd are held in the core, so every transition from or to them is missing, and the real crystal can absorb light below these onsets.", "Coordinates of k are in the reciprocal axes of the conventional cell.", "The remaining notes are on the crystal's structure and ground state.", "Nd is calculated as trivalent, with its 4f electrons held in the core, so their moment and levels are left out. Its PAW file is pslibrary's, regenerated with an added f projector that was set by agreement with VASP.", "The gap in r²SCAN is usually too narrow, but the 4f levels that are left out, above all Pr's and Tb's, can really lie inside a wide gap, and make the real one narrower still."], "structure": {"cell": {"a": 8.95, "b": 10.738, "c": 7.941, "beta": 109.34}, "sites": [["Cs", "4e", 0, 0.1611, 0.25], ["Nd", "4e", 0, 0.5562, 0.25], ["Se", "8f", 0.2086, 0.121, 0.804], ["O", "8f", 0.093, 0.3916, 0.0668], ["O", "8f", 0.1798, 0.2729, 0.7494], ["O", "8f", 0.2326, 0.0508, 0.6235]], "relaxed_in": "r²SCAN", "starting_structure": "a calculated one from the Alexandria database"}, "values": {"refractive_index_at_long_wavelengths": 1.81, "electronic_permittivity": 3.28, "refractive_index_at_589_nm": 1.84, "refractive_index_at_589_nm_by_polarisation": {"at 30° from c": 1.77, "at 49° from a": 1.87, "along b": 1.88}, "birefringence_at_long_wavelengths": 0.098, "birefringence_at_589_nm": 0.106, "abbe_number": 39, "onset_of_direct_absorption_at_1_per_μm_eV": 5.58, "onset_above_band_gap_eV": 0.14, "onset_of_direct_absorption_at_10_per_μm_eV": 5.64, "direct_absorption_at_589_nm_per_μm": 0, "efficiency_of_an_ideal_solar_cell_0.5_μm_thick_by_direct_absorption_percent": 0.0}, "ground_state": {"method": "r²SCAN", "program": "our DFT code", "energy_above_hull_meV_per_atom": 0, "magnetic_order_without_4f_moments": "none"}, "notes_on_the_results": {"notes": ["Every transition is moved up by 0.95 eV, which makes the least direct gap 5.55 eV, as in HSE06. The band gap in HSE06 is 5.44 eV, and without phonons nothing is absorbed between the two.", "The transition across r²SCAN's least direct gap, at the zone-boundary point k = (0, 1, 0), is forbidden or nearly so: its Kane energy 2|p|²/m is under 0.01 eV. The first transition at that point whose mean Kane energy is 1 eV or more lies 1.45 eV higher. But absorption is strong just above that gap, so the transition across the least direct gap doesn't describe the edge.", "Some polarisation reaches 1 per μm at 5.56 eV, and at 5.79 eV all of them do, a spread of 0.23 eV. The first polarisation lies at 32° from a and the last at 18° from c, 85° apart.", "Up to 13 eV, the mean ε₂, smoothed by 0.1 eV, has peaks of 1.9 at 5.9 eV, 2.9 at 6.7 eV, 3.5 at 8.8 eV and 3.8 at 11.2 eV.", "The onsets share the error of HSE06's gap. In our tests on crystals other than halides to which it gave 4 to 6 eV, HSE06 missed 14 measured band gaps by 0.4 eV on average, nearly always too narrow, and 28 edges of absorption by as much, either way."]}, "run_times": {"this_property": ["Our DFT code, HSE06 single point with band energies (20 atoms, 18 k-points, bands at 7 k-points): 3.5 min on 16 vCPUs (Intel Xeon).", "Our DFT code, r²SCAN single point with independent-particle optics (20 atoms, 45 k-points, 170 bands, k·p interpolation between the k-points): 1.9 min on 4 vCPUs (Intel Xeon).", "Our DFT code, r²SCAN single point with independent-particle optics (20 atoms, 45 k-points, 1 k-point for the optics, 53 empty bands): 38 s on 4 vCPUs (Intel Xeon).", "Together these used 66 vCPU-minutes."]}}